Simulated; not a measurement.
{"formula": "Hf2SnP", "space_group": "R3m", "property": "Bader charges", "method": {"name": "r²SCAN, with Bader's analysis of the density", "program": "our DFT code", "known_error": "In our tests on over 100 crystals, our DFT code's and VASP's mean charges of an element differed by 0.01 e in the median, and by about 0.3 e at most, in perchlorates, where our DFT code's match a calculation with all the electrons."}, "notes": ["Sites are numbered by element in the order of the structure's list, and are given only where an element's atoms differ by 0.05 e or more.", "A Bader charge is not an oxidation state: in a salt it's usually smaller, and in an alloy it also counts how the atoms share the space.", "Our own script averages the atoms' charges, and gives any maximum of the density on a bond between two like atoms of a non-metal or metalloid to those atoms.", "Electrons between the atoms, as in an electride, count as an atom's unless the density has a maximum there.", "The values leave out spin–orbit coupling.", "The remaining notes are on the crystal's structure and ground state.", "r²SCAN puts grey tin, the reference for Sn, about 0.1 eV per atom too far below white tin, the metal (against the real difference in Mehl et al., arXiv:2010.07168). So a metal's formation energy can be about 0.1 eV too high for each Sn atom, as our fit to measured intermetallics also finds, with a wide scatter. That changes its energy above the hull only where elemental Sn is a competing phase."], "values": {"mean_charges_e": {"Hf": 1.45, "Sn": -0.98, "P": -1.92}, "charges_of_unlike_sites_e": {"Hf1": 1.5, "Hf2": 1.4}, "mean_basin_volumes_Å3": {"Hf": 15.6, "Sn": 29.1, "P": 21.5}}, "structure": {"cell": {"a": 3.573, "c": 22.163}, "sites": [["Hf", "3a", 0, 0, 0], ["Hf", "3a", 0, 0, 0.2008], ["Sn", "3a", 0, 0, 0.4324], ["P", "3a", 0, 0, 0.6009]], "relaxed_in": "r²SCAN", "starting_structure": "a calculated one from the Alexandria database"}, "ground_state": {"method": "r²SCAN", "program": "our DFT code", "energy_above_hull_meV_per_atom": 84, "magnetic_order": "none"}, "run_times": {"this_property": ["Our DFT code, r²SCAN single point with Bader charges (4 atoms, 2,700 k-points): 40 s on 4 vCPUs (AMD EPYC)."]}}